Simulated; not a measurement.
{"formula": "Y4Ir3Cu", "space_group": "P4/mmm", "property": "electric field gradients and quadrupole couplings", "method": {"name": "r²SCAN", "program": "dft", "known_error": "In our tests on 74 crystals, none a known magnet or with a U, 83 quadrupole couplings lay typically 10% from the measured ones, but small ones can be far off, and in four salts with nearly degenerate d orbitals Fe's Mössbauer splittings were mostly 1.6 to 3 times too large."}, "notes": ["Spin–orbit coupling is left out, which can move the gradients at and beside Ir. In our tests it moved some heavy elements' by next to nothing, and Bi's in Bi₂Se₃ by over half.", "The gradients are those of the magnetic state, whose order, uneven filling of the orbitals or slight distortion can give a site a gradient or an asymmetry that the structure's symmetry forbids. An NQR line leaves out the hyperfine field of that order, which would split it."], "caution": "Some of these results are doubtful; see the notes after them.", "structure": {"cell": {"a": 4.84, "c": 6.877}, "sites": [["Y", "4i", 0, 0.5, 0.2474], ["Ir", "1a", 0, 0, 0], ["Ir", "1b", 0, 0, 0.5], ["Ir", "1c", 0.5, 0.5, 0], ["Cu", "1d", 0.5, 0.5, 0.5]], "relaxed_in": "r²SCAN", "starting_structure": "a calculated one from the Alexandria database"}, "values": {"sites": null}, "ground_state": {"method": "r²SCAN", "program": "dft", "energy_above_hull_meV_per_atom": 32, "magnetic_order": "ferromagnetic", "kind_of_order_is_decided_in_this_method": false}, "notes_on_the_results": {"notes": ["The gradients are for atoms at rest. Vzz is the tensor's principal value of largest size, in 10²¹ V/m², and η its asymmetry. C_Q is the size of eQVzz/h, for ¹⁹¹Ir, which has spin 3/2 and Q = +816 mb (Stone, IAEA, INDC(NDS)-0833, 2021). A site's number counts its element's sites in the structure's order. None is given as a value, since a gradient at Ir didn't settle.", "At Ir1, Vzz = −0.62 along c and η = 0, so ¹⁹¹Ir has C_Q = 12.2 MHz and its NQR line at 6.10 MHz.", "At Ir2, Vzz = +0.59 along c and η = 0, so ¹⁹¹Ir has C_Q = 11.6 MHz and its NQR line at 5.80 MHz. A coarser mesh of k-points changes it by 9%.", "The gradient at Ir3 didn't settle, since its Vzz of about +0.18 changes by 0.24 on a coarser mesh of k-points.", "By Löwdin's projections, Ir1's d orbitals hold 8.15 electrons, and dxy + dx²−y² − (dxz + dyz)/2 − dz² is −0.01, with z along the axis of Vzz; Ir2's d orbitals hold 8.17 electrons, and dxy + dx²−y² − (dxz + dyz)/2 − dz² is +0.04, with z along the axis of Vzz. These counts move charge from anions to cations, so they compare only between sites with like neighbours, and to about 0.03 electron. A positive imbalance makes Vzz more positive, but uneven p orbitals, which aren't counted, often outweigh it.", "Vzz at other sites: Y +2.66 (with η = 0.80, so of unsure sign), Cu +0.24.", "At another element's site that isn't called unsure, a coarser mesh of k-points may change the gradient by up to a quarter, or by 0.04 × 10²¹ V/m² where it is small.", "The remaining notes are on the crystal's structure and ground state.", "The magnetic order is undecided, since the lowest states are too close to rank with confidence. DFT often gives a metal weak moments that the real one lacks, so this one's may not be real."]}, "run_times": {"this_property": ["r²SCAN single point with electric field gradients, 2 runs (8 atoms, spin-polarised, 800 eV cutoff): 2.1 min (1,210 k-points) and 3.1 min (2,304 k-points) on 16 vCPUs (AMD EPYC).", "r²SCAN single point (8 atoms, 500 k-points, spin-polarised): 78 s on 4 vCPUs (Intel Xeon).", "Together these used 88 vCPU-minutes."]}}